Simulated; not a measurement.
{"formula": "Th2Cd3Sn3", "space_group": "Pmmm", "property": "plasma frequency and Fermi velocity", "method": {"name": "r²SCAN", "program": "The DFT code and BoltzTraP2 26.3.1", "known_error": "In our tests on 28 metals, its plasma frequencies missed the measured ones by 13% in the median and were mostly too high, most of all in the magnets Fe and FeSn, at 1.7 and 2.6 times the measured."}, "notes": ["BoltzTraP2 interpolated the bands from 7980 irreducible k-points. The sums over the Fermi surface are at 300 K, without spin–orbit coupling. The plasma frequency is Drude's, unscreened. All electrons are taken to have one mean free path λ, which isn't calculated. Correlations that make electrons heavier are left out."], "values": {"plasma_frequency_eV": 4.97, "rms_fermi_velocity_1e5_m_per_s": 6.85, "resistivity_times_mean_free_path_1e-16_ohm_m2": 14.8, "lowest_plasma_frequency_eV": 4.73, "highest_plasma_frequency_eV": 5.23, "resistivity_times_mean_free_path_along_best_axis_1e-16_ohm_m2": 13.4, "resistivity_times_mean_free_path_along_worst_axis_1e-16_ohm_m2": 16.1}, "structure": {"cell": {"a": 4.698, "b": 4.851, "c": 9.131}, "sites": [["Th", "2q", 0, 0, 0.2567], ["Cd", "1e", 0, 0.5, 0], ["Cd", "2t", 0.5, 0.5, 0.2374], ["Sn", "1b", 0.5, 0, 0], ["Sn", "1d", 0.5, 0, 0.5], ["Sn", "1g", 0, 0.5, 0.5]], "relaxed_in": "r²SCAN", "starting_structure": "a calculated one from the Alexandria database"}, "ground_state": {"method": "r²SCAN", "program": "dft", "energy_above_hull_meV_per_atom": 29, "magnetic_order": "none"}, "notes_on_the_results": {"notes": ["The plasma frequency is 5.23 eV along b, 4.95 along c and 4.73 along a, with a root mean square of 4.97. On their own k-mesh, these sums have 0.52 states per eV and atom at the Fermi level.", "The resistivity times λ is 13.4 × 10⁻¹⁶ Ω m² along b, 15.1 along c and 16.1 along a, with a harmonic mean of 14.8."]}, "run_times": {"this_property": ["r²SCAN single point with band energies (8 atoms, 216 k-points, bands at 80 k-points): 40 s on 4 vCPUs (Intel Xeon).", "r²SCAN single point with band energies, 14 runs (8 atoms, 216 k-points): from 10 s (bands at 183 k-points) to 2.8 min (bands at 1,470 k-points) on 16 vCPUs, summing to 7.0 min.", "BoltzTraP2, band interpolation and Boltzmann transport, 5 runs (8 atoms): from 9 s (5 bands, 80 irreducible k-points) to 71 s (6 bands, 2,940 irreducible k-points) on 4 vCPUs (AMD EPYC), summing to 1.9 min.", "BoltzTraP2, band interpolation and Boltzmann transport (8 atoms, 6 bands, 7,980 irreducible k-points): 4.2 min on 32 vCPUs (AMD EPYC).", "Together these used 4.3 vCPU-hours."]}}